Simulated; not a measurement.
{"formula": "Sr2Ca(BO3)2", "space_group": "R-3m", "property": "point defect", "of": {"defect": "N on O's site"}, "method": {"name": "DD-RSH-CAM supercell at one k-point, with the atoms held where r²SCAN left them after a search in PBEsol, and corrected for its size", "program": "VASP 6.6.1, with our DFT code for the band gap and the permittivities, and pydefect 0.10.1 for the correction", "known_error": "Four deep acceptors' levels were 0.4 to 1.2 eV deeper than measured."}, "notes": ["Charges from +1 to −1 were calculated, in a supercell of 66 atoms whose images lie 10.0 Å apart. There, at one mean-value k-point, away from Γ, VASP relaxed nine defect structures with PBEsol, and then, with r²SCAN, the best at each charge that the defect held. A relaxation stops, often at its first step in the second functional, once it is predicted to gain under 4 meV more in the first or 8 meV in the second, and that gain is counted. One that runs out of steps may have up to 50 meV left. The size correction (after Kumagai and Oba) uses a static permittivity of 8.8 to 12.8 by axis.", "Only the nearest neighbours are listed, so longer bonds may be left out.", "The remaining notes are on the crystal's structure and ground state.", "The gap in r²SCAN is typically 20 to 30% too narrow, by our tests."], "caution": "Some of these results are doubtful; see the notes after them.", "values": {"host_band_gap_eV": 7.23, "stable_charges": [1, 0, -1], "transition_levels": [{"charges": "+1/0", "above_valence_band_eV": 1.68, "below_conduction_band_eV": 5.55}, {"charges": "0/-1", "above_valence_band_eV": 4.08, "below_conduction_band_eV": 3.15}]}, "structure": {"cell": {"a": 5.293, "c": 17.506}, "sites": [["Sr", "6c", 0, 0, 0.2103], ["Ca", "3a", 0, 0, 0], ["B", "6c", 0, 0, 0.4224], ["O", "18h", 0.1504, 0.8496, 0.5773]], "relaxed_in": "r²SCAN", "starting_structure": "a calculated one from the Open Quantum Materials Database"}, "ground_state": {"method": "r²SCAN", "program": "our DFT code", "energy_above_hull_meV_per_atom": 30, "magnetic_order": "none"}, "notes_on_the_results": {"notes": ["The perfect crystal gains by a distortion that a defect or a carrier set off in another calculation, so it is probably unstable at 0 K, and these numbers are for the undistorted form.", "VASP then ran DD-RSH-CAM on three of the defect's structures and on the perfect cell, with the atoms held. Those are the states that were stable in r²SCAN or might become so, and the hybrid hasn't tested any other charge. The valence-band top is the perfect cell's highest level, moved by r²SCAN's step from its k-point to the true top, and the gap of 7.2 eV is DD-RSH-CAM's by our DFT code. DD-RSH-CAM's share of exact exchange falls from 100% at short range to 33% at long range, which is the inverse of the crystal's electronic permittivity, and is half way between at 0.3 Å.", "As the Fermi level rises through the gap, the defect's charge goes from +1 to 0, then −1. (+1/0) lies 1.68 eV above the valence-band top and 5.55 eV below the conduction-band bottom. (0/−1) lies 4.08 eV above the valence-band top and 3.15 eV below the conduction-band bottom.", "Counting from the valence-band top, the study from r²SCAN's energies, in HSE06's gap of 5.2 eV, has (+1/0) at 0.34 eV; (0/−1) at 2.45 eV. That puts (+1/0) 4.88 eV and (0/−1) 2.77 eV below HSE06's conduction-band bottom.", "At a charge of −1, it has 1 B at 1.40 Å, where O had 1 B at 1.38 Å. At a charge of 0, with one unpaired electron and 79% of the atoms' spin on one N, it has 1 B at 1.42 Å, where O had 1 B at 1.38 Å. At a charge of +1, it has 1 B at 1.38 Å, where O had 1 B at 1.38 Å, and lies 0.5 Å off the site.", "At a charge of +1, DD-RSH-CAM leaves a force of 1.0 eV/Å, net of any in the perfect cell, on an atom, so that state might gain up to some tenths of an eV by relaxing.", "In the study in r²SCAN, the last hole at a charge of +1 is bound hardly more deeply, if at all, than one that traps itself in the perfect crystal, which gains 0.46 eV with its self-interaction avoided. So it may belong or pass to the host, and that charge may not be stable. In our tests on nine oxides of Zn, Cd or main-group metals, DD-RSH-CAM's gap was always wider than the measured one, by 0.7 eV on average. So this gap may be too wide, and levels may lie nearer one edge or both than is given.", "The remaining notes are on the crystal's structure and ground state.", "Another structure of this formula, one from OQMD in space group C2/m, lies 27 meV per atom below the crystal."]}, "run_times": {"this_property": ["Our DFT code, r²SCAN DFPT permittivity and Born charges with their ground state (11 atoms, 108 k-points, further k-points of its own for the field's response): 12 s on 16 vCPUs (Intel Xeon).", "Our DFT code, RPA@r²SCAN dielectric matrix at one q-point with its ground state (11 atoms, 4 k-points, 1,271 empty bands, 150 eV screening cutoff): 17 s on 16 vCPUs (Intel Xeon).", "Our DFT code, DD-RSH-CAM single point (11 atoms, 50 k-points): 20 s on 16 vCPUs (Intel Xeon).", "Our DFT code, DD-RSH-CAM's screened stand-in single point with band energies (11 atoms, 50 k-points, bands at 1 k-point): 12 s on 16 vCPUs (AMD EPYC).", "Our DFT code, r²SCAN single point (11 atoms, 108 k-points): 6 s on 4 vCPUs (AMD EPYC).", "Our DFT code, HSE06 single point with band energies (11 atoms, 50 k-points, bands at 1 k-point): 22 s on 16 vCPUs (AMD EPYC).", "Our DFT code, r²SCAN single point with band energies (11 atoms, 196 k-points, bands at 4 k-points): 11 s on 4 vCPUs (AMD EPYC).", "Our DFT code, r²SCAN DFPT Γ-point phonons, permittivity and Born charges with their ground state (11 atoms, 108 k-points, further k-points of its own for the field's response): 19 s on 16 vCPUs (AMD EPYC).", "pydefect, finite-size charge corrections, 10 runs: 2 to 3 s each on 4 vCPUs, summing to 21 s.", "Its runs, timed or not, include those on the perfect crystal, and the semilocal search for the defect's structures."]}}